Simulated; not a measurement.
{"formula": "LaCdNpO6", "space_group": "P-31c", "property": "Bader charges", "method": {"name": "r²SCAN, with Bader's analysis of the density", "program": "our DFT code", "known_error": "In our tests on over 100 crystals, our DFT code's and VASP's mean charges of an element differed by 0.01 e in the median, and by about 0.3 e at most, in perchlorates, where our DFT code's match a calculation with all the electrons."}, "notes": ["A Bader charge is not an oxidation state: in a salt it's usually smaller, and in an alloy it also counts how the atoms share the space.", "Our own script averages the atoms' charges, and gives any maximum of the density on a bond between two like atoms of a non-metal or metalloid to those atoms.", "The values leave out spin–orbit coupling.", "The remaining notes are on the crystal's structure and ground state.", "Where empty 5f levels set the gap, that in r²SCAN can be far narrower than a hybrid functional's, and we haven't tested it against measurement.", "With spin–orbit coupling a gap in r²SCAN is usually too narrow, so it needn't be nearer the real one than the gap without."], "structure": {"cell": {"a": 5.629, "c": 10.243}, "sites": [["La", "2b", 0, 0, 0], ["Cd", "2c", "1/3", "2/3", 0.25], ["Np", "2d", "2/3", "1/3", 0.25], ["O", "12i", 0.0383, 0.371, 0.6383]], "relaxed_in": "r²SCAN", "starting_structure": "a calculated one from the Alexandria database"}, "values": {"mean_charges_e": {"La": 2.28, "Cd": 1.36, "Np": 2.92, "O": -1.09}, "mean_basin_volumes_Å3": {"La": 19.6, "Cd": 14.7, "Np": 13.1, "O": 15.5}}, "ground_state": {"method": "r²SCAN", "program": "our DFT code", "energy_above_hull_meV_per_atom": 77, "magnetic_order": "none"}, "run_times": {"this_property": ["Our DFT code, r²SCAN single point with Bader charges (18 atoms, 196 k-points): 30 s on 4 vCPUs (Intel Xeon)."]}}